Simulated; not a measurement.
{"formula": "K3Ho2YO6", "space_group": "C2/m", "property": "refractive index and optical absorption", "method": {"name": "r²SCAN by independent particles, moved to HSE06's gap, without excitons, local fields, phonons or spin–orbit coupling", "program": "our DFT code", "known_error": "We have no test with 4f electrons held in the core, and in our tests on 54 other crystals with direct gaps over 1.2 eV, it missed the refractive index measured below the gap by 3% on average."}, "notes": ["The 4f electrons of Ho are held in the core, so every transition from or to them is missing, and the real crystal can absorb light below these onsets.", "Coordinates of k are in the reciprocal axes of the conventional cell.", "The remaining notes are on the crystal's structure and ground state.", "Ho is calculated as trivalent, with its 4f electrons held in the core, so their moment and levels are left out. Its PAW file is pslibrary's, regenerated with an added f projector that was set by agreement with VASP.", "The gap in r²SCAN is usually too narrow, but the 4f levels that are left out, above all Pr's and Tb's, can really lie inside a wide gap, and make the real one narrower still."], "values": {"refractive_index_at_long_wavelengths": 1.8, "electronic_permittivity": 3.23, "refractive_index_at_589_nm": 1.82, "refractive_index_at_589_nm_by_polarisation": {"perpendicular to the ab plane": 1.78, "along a": 1.85, "along b": 1.85}, "birefringence_at_long_wavelengths": 0.068, "birefringence_at_589_nm": 0.073, "abbe_number": 44, "onset_of_direct_absorption_at_1_per_μm_eV": 5.84, "onset_above_band_gap_eV": 0.24, "onset_of_direct_absorption_at_10_per_μm_eV": 5.96, "direct_absorption_at_589_nm_per_μm": 0, "efficiency_of_an_ideal_solar_cell_0.5_μm_thick_by_direct_absorption_percent": 0.0}, "structure": {"cell": {"a": 5.956, "b": 10.316, "c": 6.5, "beta": 107.78}, "sites": [["K", "2a", 0, 0, 0], ["K", "4g", 0, 0.3331, 0], ["Ho", "4h", 0, 0.1667, 0.5], ["Y", "2d", 0, 0.5, 0.5], ["O", "4i", 0.2269, 0, 0.6857], ["O", "8j", 0.2294, 0.3325, 0.6856]], "relaxed_in": "r²SCAN", "starting_structure": "a calculated one from the Alexandria database"}, "ground_state": {"method": "r²SCAN", "program": "our DFT code", "energy_above_hull_meV_per_atom": 0, "magnetic_order_without_4f_moments": "none"}, "notes_on_the_results": {"notes": ["Every transition is moved up by 1.06 eV, which makes the least direct gap 5.71 eV, as in HSE06. The band gap in HSE06 is 5.60 eV, and without phonons nothing is absorbed between the two.", "The transition across r²SCAN's least direct gap, at the zone-boundary point k = (0.5, 0.5, −0.5), is weak: its Kane energy 2|p|²/m is 0.02 eV, as a mean over polarisations. That is summed over the 2 transitions within about 0.03 eV of the lowest. The first transition at that point whose mean Kane energy is 1 eV or more lies 0.15 eV higher.", "The polarisations' onsets lie close together: their spread, from where one reaches 1 per μm to where all do, is 0.01 eV.", "Up to 13 eV, the mean ε₂, smoothed by 0.1 eV, has peaks of 2.9 at 7.1 eV, 2.8 at 8.4 eV, 4.2 at 10.2 eV and 4.1 at 11.7 eV.", "The onsets share the error of HSE06's gap. In our tests on crystals other than halides to which it gave 4 to 6 eV, HSE06 missed 14 measured band gaps by 0.4 eV on average, nearly always too narrow, and 28 edges of absorption by as much, either way."]}, "run_times": {"this_property": ["Our DFT code, HSE06 single point with band energies (12 atoms, 30 k-points, bands at 6 k-points): 72 s on 16 vCPUs (Intel Xeon).", "Our DFT code, r²SCAN single point with independent-particle optics (12 atoms, 100 k-points, 103 bands, k·p interpolation between the k-points): 96 s on 4 vCPUs (Intel Xeon).", "Our DFT code, r²SCAN single point with independent-particle optics (12 atoms, 100 k-points, 1 k-point for the optics, 40 empty bands): 30 s on 4 vCPUs (Intel Xeon).", "Together these used 28 vCPU-minutes."]}}